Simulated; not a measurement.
{"formula": "CaCo5P3", "space_group": "Cmcm", "property": "relaxed structure and formation energy", "method": {"name": "r²SCAN", "program": "dft", "known_error": "On magnetic metals in our tests, it missed measured formation enthalpies by 0.08 eV per atom and volumes by 2% on average. Its competing phases and elements may have used any of our builds. Put on one zero, their energies agreed within 0.13 meV per atom in nine of ten, but about one magnetic run in fifty ended in another state."}, "notes": ["A learned potential took the relaxation's first steps, and DFT finished it. No distortion of lower symmetry was looked for, except any that an order of spins or orbitals brings, so the crystal may be unstable against one.", "The hull is built from a list of measured and predicted phases of these elements, in the same method. Most of those were relaxed by a learned potential and then loosely by DFT, which in a few left the potential's cell as it was.", "In our tests the cohesive energies of 22 transition metals missed by 0.4 eV per atom on average, and a compound carries its elements' errors in proportion.", "The states at the Fermi level are averaged over about 0.1 eV.", "A label such as Co1 counts that element's sites, in the structure's order.", "The formation energy is relative to fcc Ca, ferromagnetic fcc Co (lower in r²SCAN than its usual form) and black P (measured enthalpies usually start from red P or else from white P, which lies higher).", "Our list of phases has no other structure of this formula, so none was compared.", "r²SCAN puts the magnetic metals Cr, Fe and Co too low in energy beside many of their compounds, so one that has been made can seem unstable, most of all where that element is among its competing phases. In our tests, the formation energies of CoSb, Co₂P, Zr₂Co, HfCo₂, FeGe, FeSi and Cr₃Si lay about 0.1 to 0.2 eV per atom above measured ones, but those of Pt's alloys with Cr or Fe (CrPt₃, FePt, FePt₃ and Fe₃Pt) lay about as far below.", "r²SCAN can give a metal moments that are too large, or that the real one lacks, and can choose the wrong order."], "values": {"formation_energy_eV_per_atom": -0.617, "energy_above_hull_meV_per_atom": 31, "cohesive_energy_eV_per_atom": 4.6, "band_gap_eV": 0.0, "states_at_fermi_level_per_eV_per_atom": 0.34, "unenhanced_sommerfeld_coefficient_mJ_per_K2_per_mol_of_atoms": 0.8, "density_g_per_cm3": 6.23, "volume_Å3_per_atom": 12.68, "magnetic_order": "antiferromagnetic", "kind_of_order_is_decided_in_this_method": true, "net_moment_μB_per_formula_unit": 0.0, "dimensions_of_bonding": 3, "is_polar": false, "nearest_neighbours_Å": {"Co–P": 2.13, "Ca–P": 2.99}, "neighbours": {"Ca": "7 P (4 at 2.99, 2 at 3.07 and 1 at 3.23 Å) and 8 Co (4 at 3.17 and 4 at 3.22 Å)", "Co1": "4 P at 2.28 Å and 6 Co (2 at 2.39 and 4 at 2.50 Å)", "Co2": "4 P (1 at 2.13, 1 at 2.23 and 2 at 2.32 Å) and 5 Co (1 at 2.39, 2 at 2.59 and 2 at 2.62 Å) [CoP₄ tetrahedron, angles 100 to 121°]", "Co3": "4 P (1 at 2.23, 2 at 2.26 and 1 at 2.31 Å) and 5 Co (1 at 2.31, 2 at 2.50 and 2 at 2.59 Å)", "P1": "6 Co (2 at 2.23 and 4 at 2.26 Å) and 3 Ca (2 at 3.07 and 1 at 3.23 Å)", "P2": "7 Co at 2.13 to 2.32 Å and 2 Ca at 2.99 Å"}, "shortest_distances_of_other_pairs_Å": {"Ca–Ca": 3.54}, "lowest_mixture_of_other_formulas": [{"formula": "Ca2Co12P7", "space_group": "P-6", "share_of_atoms": 0.778, "formation_energy_eV_per_atom": -0.629, "structure_is_from": "the Materials Project"}, {"formula": "CaCo2P2", "space_group": "I4/mmm", "share_of_atoms": 0.185, "formation_energy_eV_per_atom": -0.858, "structure_is_from": "the Materials Project"}, {"formula": "Co", "share_of_atoms": 0.037}], "energy_above_that_mixture_meV_per_atom": 31}, "structure": {"cell": {"a": 3.543, "b": 11.465, "c": 11.234}, "sites": [["Ca", "4c", 0, 0.1599, 0.25], ["Co", "4a", 0, 0, 0], ["Co", "8f", 0, 0.1976, 0.5672], ["Co", "8f", 0, 0.4479, 0.1472], ["P", "4c", 0, 0.8781, 0.25], ["P", "8f", 0, 0.3811, 0.5393]], "relaxed_in": "r²SCAN", "before_relaxation": {"source": "a calculated one from the Alexandria database", "space_group": "Cmcm", "cell": {"a": 3.586, "b": 11.459, "c": 11.328}, "sites": [["Ca", "4c", 0, 0.1606, 0.25], ["Co", "4a", 0, 0, 0], ["Co", "8f", 0, 0.1978, 0.5677], ["Co", "8f", 0, 0.4457, 0.1427], ["P", "4c", 0, 0.8918, 0.25], ["P", "8f", 0, 0.3823, 0.5403]]}}, "notes_on_the_results": {"notes": ["Through its 7 P, Ca shares faces with 2 Ca, edges with 14 Co, and corners with 4 Ca and 18 Co. Through its 4 P, Co1 shares edges with 2 Ca and 8 Co, and corners with 4 Ca and 8 Co (Co–P–Co 128 to 137°). Through its 4 P, Co2 shares edges with 3 Ca and 5 Co, and corners with 3 Ca and 13 Co (Co–P–Co 100 to 140°). Through its 4 P, Co3 shares edges with 3 Ca and 6 Co, and corners with 4 Ca and 10 Co (Co–P–Co 103 to 140°).", "The relaxed crystal is itself among the listed phases, one from Alexandria."]}, "run_times": {"relaxation_and_ground_state": ["The learned potential PET-OMat, first guess at the structure, which DFT may not use (18 atoms): 8 s on 4 vCPUs (Intel Xeon).", "r²SCAN single point, 2 runs (18 atoms): 20 s (192 k-points, light settings) and 23 s (48 k-points, spin-polarised) on 4 vCPUs (AMD EPYC).", "r²SCAN single point, 31 runs (spin-polarised): from 11 s (18 atoms, 192 k-points, light settings) to 2.0 min (36 atoms, 96 k-points, light settings) on 16 vCPUs (AMD EPYC), summing to 20 min.", "r²SCAN relaxation, 7 runs: from 19 s (18 atoms, 192 k-points, 7 steps) to 73 s (36 atoms, 80 k-points, spin-polarised, 6 steps) on 16 vCPUs (AMD EPYC), summing to 6.8 min.", "r²SCAN single point, 5 runs (18 atoms, 192 k-points, spin-polarised, light settings): 52 s to 5.1 min each on 16 vCPUs (AMD EPYC), summing to 12 min.", "r²SCAN relaxation (18 atoms, 192 k-points, spin-polarised, 7 steps): 8.8 min on 16 vCPUs (AMD EPYC).", "r²SCAN relaxation (36 atoms, 96 k-points, spin-polarised, 3 steps): 19 min on 32 vCPUs (AMD EPYC).", "r²SCAN relaxation, with its SCF unconverged (36 atoms, 96 k-points, spin-polarised): 8.0 min on 16 vCPUs (AMD EPYC).", "r²SCAN single point with band energies (36 atoms, 240 k-points, bands at 177 k-points, spin-polarised): 2.2 min on 16 vCPUs (AMD EPYC).", "Together these used 26 vCPU-hours."]}}